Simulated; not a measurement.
{"formula": "Ba3Ga2(HPO3)6", "space_group": "R-3", "property": "band gap", "method": {"name": "HSE06, without phonons or spin–orbit coupling, but for the values that name the coupling", "program": "dft"}, "notes": ["Coordinates of k are in the reciprocal axes of the conventional cell."], "values": {"band_gap_eV": 7.05, "gap_type": "indirect", "valence_top_at": "zone-boundary point k = (0, 1, 0.5)", "conduction_bottom_at": "Γ", "least_direct_gap_eV": 7.21, "least_direct_gap_at": "Γ", "band_gap_with_spin_orbit_eV": 7.05}, "structure": {"cell": {"a": 15.739, "c": 12.699}, "sites": [["Ba", "18f", 0.0088, 0.2606, 0.9176], ["Ga", "3a", 0, 0, 0], ["Ga", "9e", 0.5, 0, 0], ["H", "18f", 0.027, 0.8806, 0.5655], ["H", "18f", 0.0345, 0.9311, 0.7565], ["P", "18f", 0.0202, 0.1512, 0.1795], ["P", "18f", 0.0515, 0.8067, 0.5533], ["O", "18f", 0.0236, 0.5241, 0.2828], ["O", "18f", 0.0369, 0.2896, 0.4046], ["O", "18f", 0.0467, 0.8109, 0.855], ["O", "18f", 0.0593, 0.1192, 0.0848], ["O", "18f", 0.0592, 0.7941, 0.4346], ["O", "18f", 0.1074, 0.8879, 0.2431]], "relaxed_in": "r²SCAN", "starting_structure": "a measured one from the Crystallography Open Database"}, "ground_state": {"method": "r²SCAN", "program": "dft", "energy_above_hull_meV_per_atom": 0, "band_gap_eV": 6.02, "magnetic_order": "none"}, "notes_on_the_results": {"notes": ["Spin–orbit coupling doesn't change the gap in r²SCAN on this structure, and so is taken not to change HSE06's."], "on_the_method": {"known_error": "In our tests on 19 crystals other than halides to which it gave over 6 eV, HSE06 missed the measured gap, mostly an edge of absorption, by 0.65 eV on average, and was usually too narrow."}}, "run_times": {"this_property": ["HSE06 single point (70 atoms, 2×2×2 k-mesh): 26 s on 32 vCPUs (AMD EPYC).", "r²SCAN+SOC single point with band energies (70 atoms, 3×3×3 k-mesh, with a search for the band edges over many further k-points): 65 s on 16 vCPUs (AMD EPYC).", "Together these used 31 vCPU-minutes.", "Of these, the runs added for a study of the band edges with spin–orbit coupling (methods run: r²SCAN+SOC) used 17 vCPU-minutes.", "A calculation may also rest on runs that weren't added for it."]}}